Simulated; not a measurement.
{"property": "adsorption energy", "adsorbate": "SiMe3Cl", "adsorbate_name": "chlorotrimethylsilane", "adsorbate_formula": "C3H9ClSi", "surface": "bare TiC(100)", "series": ["Adsorption of SiMe3Cl on the bare (100) faces of cubic nitrides and carbides, changing the compound"], "definition": "The energy of the slab with one adsorbate, less those of the relaxed clean slab and the free adsorbate, so that a negative one means binding. It has no zero-point, thermal or spin–orbit term.", "method": "Plane-wave PAW DFT, with a dipole correction and Gaussian smearing of 0.2 eV, extrapolated to none. r²SCAN+rVV10 relaxed the slabs at a cutoff of 570 eV with a shifted 2×2 mesh, and their energies are single points with a Γ-centred 3×3 mesh. rev-vdW-DF2 and vdW-DF2 each relaxed the lowest structure and its references again, with no search of its own (so a looser form may be lower in it) and with the slab scaled to its own lattice, at 510 eV (570 for vdW-DF2). The free adsorbate is in a box, at Γ with 0.01 eV of smearing, relaxed from a conformer that the learned potential OrbMol chose. The DFT code's cutoffs are the middle of a smooth edge, and its single points have its search for lower electronic states. The slab's runs have no spin.", "slab": "The slab was cut from the bulk crystal, with 4 atomic layers. The lowest 2 are held at the bulk's places. Its cell has 52 Ti and 52 C, and one adsorbate on one side, which is 0.82 per nm².", "search": "The learned potential PET-MAD with D3 and another learned potential proposed poses from 240 starts and 48 further moves. DFT took a few steps in 12 trials, and went on to relax 6. The search was for the whole molecule, and didn't look for its reactions, whose products may lie much lower. Starts were put in contact, so a barrier may lie between the gas and a structure here.", "known_errors": "Against 5 measured energies of small molecules on RuO₂, IrO₂ and TiN, r²SCAN+rVV10 failed our check. It missed them by 0.47 eV on average (41% of their mean), mostly binding too strongly. The other methods' errors in the energies were 31% in rev-vdW-DF2, 17% in vdW-DF2 and 36% in RPBE. None of those adsorbates had Cl or Si. Against the RPA on its own structures, on Cu, Ru, Mo and TiN, r²SCAN+rVV10 bound molecules more strongly by 0.42 eV on average (44%, in 38 cases), and atoms and radicals by 0.45 eV (12%, in 17). rev-vdW-DF2 did so by 21% and 13%. In 70 random cases, two searches that were at least as thorough as this one differed by over 0.05 eV in five (by up to 1.2 eV, or about 50%), and in a sixth only one of them found a minimum with the molecule whole. So a lower structure is missed in a few per cent or more. In 25 cases, 1.3 to 2 times the area moved the energy by 0.02 eV on average (1%), and 0.19 at most. On ten metallic faces two more held layers moved CO's and O's energies by 0.06 eV on average (2%), and by 0.13 at most.", "adsorption_energy_eV": {"r²SCAN+rVV10": -0.63, "rev-vdW-DF2": -0.55, "vdW-DF2": -0.48}, "agreement": "The 3 functionals agree on the sign. They span 0.15 eV, or 24% of r²SCAN+rVV10's value.", "lower_product_from_another_start": {"about": "So in r²SCAN+rVV10 the whole adsorbate is at best metastable. The barrier to this wasn't calculated and may be high, and other products may lie lower.", "binding": "It is split into C3H9Si (bonded to the surface's C) and Cl (bonded to the surface's Ti). Within the adsorbate 1 Si–Cl bond opened. Within the slab 4 Ti–C bonds opened and 2 Ti–C and 1 C–C bonds formed.", "energy_from_the_same_zero_eV": {"r²SCAN+rVV10": -1.29, "rev-vdW-DF2": -1.16, "vdW-DF2": -1.34}}, "log10_of_the_desorption_rate_per_s": {"about": "Only an estimate, which takes the binding energy for the barrier. Its prefactor of 1e16 per second is assumed, and could be off by two or three powers of ten. Each 0.1 eV of error in the energy is about another, and r²SCAN+rVV10 mostly binds too strongly, so the true rate is probably higher, and may lie outside the range. A reaction may come first.", "150 °C": {"r²SCAN+rVV10": 8, "range_over_the_functionals": [8, 10]}, "300 °C": {"r²SCAN+rVV10": 10, "range_over_the_functionals": [10, 12]}}, "in_r²SCAN+rVV10": {"geometry": {"about": "A bond here is a distance within 0.4 Å of the sum of two covalent radii, or 0.3 Å with H.", "binding": "Its Cl is bonded to 1 Ti of the surface.", "bonds_to_the_surface": {"adsorbate Cl (which had bonds to 1 Si) to surface Ti (which had 5 C among its neighbours)": {"ang": [2.83], "bond_index_ICOBI": [0.16]}}, "height_of_its_lowest_Cl_over_the_outermost_C_and_Ti_ang": 2.82, "its_most_changed_bonds_free_and_adsorbed_ang": {"Si–Cl": [[2.081, 2.108]]}, "largest_move_in_the_slab_but_for_H_ang": {"Ti": 0.06}, "shortest_distance_to_its_periodic_images_ang": 6.44}, "parts_of_the_energy_eV": {"straining_the_slab": 0.03, "straining_the_adsorbate": 0.04, "between_its_periodic_images_without_the_slab": 0.0, "joining_the_two_in_those_shapes": -0.7}, "rVV10's_term_within_the_whole_eV": -0.39, "bader_charges_e": {"net_on_the_adsorbate's_atoms": -0.05, "at_its_closest_bonds_before_and_after": {"adsorbate Cl (which had bonds to 1 Si)": [-0.81, -0.81], "surface Ti (which had 5 C among its neighbours)": [1.78, 1.8]}}, "dipole_of_the_free_adsorbate_debye": 2.26, "work_function_clean_and_covered_eV": [4.51, 3.83], "d_band_centre_of_the_clean_site_from_the_fermi_level_eV": {"Ti": 1.78}, "other_relaxed_structures": [{"binding": "Its Cl is bonded to 1 Ti of the surface.", "closest_bonds": ["adsorbate Cl (which had bonds to 1 Si) to surface Ti (which had 5 C among its neighbours), 2.88 Å"], "energy_from_the_same_zero_eV": -0.57}, {"binding": "Its H is near enough to the surface's Ti for a long or partial bond.", "closest_bonds": ["adsorbate H (which had bonds to 1 C) to surface Ti (which had 5 C among its neighbours), 2.50 Å"], "energy_from_the_same_zero_eV": -0.46}], "structure": {"about": "In Å, from the slab's nearest atom, with z along the outward normal.", "cell_ang": [[11.016, 0.0, 0.0], [0.0, 11.016, 0.0], [0.0, 0.0, 28.0]], "adsorbate": ["Si -1.59 -1.01 3.97", "C -1.27 -1.55 5.72", "H -1.22 -0.67 6.38", "H -2.06 -2.20 6.08", "H -0.32 -2.08 5.80", "C -3.23 -0.15 3.79", "H -3.24 0.76 4.40", "H -3.41 0.15 2.76", "H -4.05 -0.79 4.12", "C -0.18 -0.01 3.29", "H -0.50 0.63 2.46", "H 0.23 0.66 4.05", "H 0.64 -0.65 2.95", "Cl -1.70 -2.81 2.87"], "nearest_atoms_of_the_slab": ["Ti 0.00 0.00 0.00", "C -0.43 2.12 0.10", "Ti -1.70 -2.54 0.05", "C -2.12 -0.42 0.10", "Ti -4.24 -0.85 -0.01", "C -4.66 1.27 0.10", "C 0.43 -2.12 0.10", "Ti -2.55 1.69 -0.01", "C -1.27 -4.67 0.09", "C 2.12 0.42 0.10", "C -3.83 -2.97 0.09", "Ti 2.54 -1.70 -0.01", "Ti 1.69 2.54 -0.01"]}}, "as_the_other_functionals_relaxed_it": {"rev-vdW-DF2": {"lattice_longer_by_percent": 0.0, "bond_from_its_Cl_to_Ti_ang": 2.85}, "vdW-DF2": {"lattice_longer_by_percent": 2.0, "binding": "Its Cl is near enough to the surface's Ti for a long or partial bond.", "distance_from_its_Cl_to_Ti_ang": 3.05}}, "orbital_levels_from_the_vacuum_eV": {"about": "An empty level within 1.2 eV of the vacuum is left out.", "r²SCAN+rVV10": {"free_adsorbate": {"highest_filled": -7.3}}}, "runs_below": "They are those on the slab with its adsorbate, and any that ran out of memory. The references' had like inputs, and are left out with their warnings. The first steps were stopped after six on purpose, which the DFT code can call a failure.", "run_times": ["relaxations with a learned potential, and not DFT (118 atoms): 25 s on one shared H100.", "search for poses with the learned potential PET-MAD-S 1.6.0 and D3 (118 atoms): 1,023 s on 16 vCPUs (Intel Xeon).", "r²SCAN+rVV10 first steps from several poses in the DFT code, 4 runs (118 atoms): 603 to 2,403 s each on 8 vCPUs (AMD EPYC, Intel Xeon).", "r²SCAN+rVV10 relaxation, 6 runs (118 atoms): 97 to 1,653 s each on 8 vCPUs (AMD EPYC, Intel Xeon).", "r²SCAN+rVV10 single point, 4 runs (118 atoms): 321 to 566 s each on 16 vCPUs (AMD EPYC, Intel Xeon).", "rev-vdW-DF2 relaxation, 2 runs (118 atoms): 388 to 620 s each on 8 vCPUs (Intel Xeon).", "rev-vdW-DF2 single point, 2 runs (118 atoms): 68 to 102 s each on 16 vCPUs (AMD EPYC, Intel Xeon).", "vdW-DF2 relaxation, 2 runs (118 atoms): 963 to 1,164 s each on 8 vCPUs (AMD EPYC, Intel Xeon).", "vdW-DF2 single point, 2 runs (118 atoms): 77 to 81 s each on 16 vCPUs (AMD EPYC).", "run in the DFT code that needed more memory: 390 s on 8 vCPUs (AMD EPYC)."]}